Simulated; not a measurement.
{"formula": "Ag7AsS6", "space_group": "P2_13", "property": "relaxed structure and ground state", "method": {"name": "vdW-DF-cx", "program": "VASP 6.6.1", "in_general": "The crystal is relaxed with density functional theory in VASP, a plane-wave PAW code, using vdW-DF-cx, a nonlocal van der Waals functional, with spin. DFT starts from a learned potential's guess (PET-MAD or PET-OMat) where that lies near the starting structure, and from the starting structure too where the guess goes far. A few collinear magnetic orders are tried wherever a moment survives, and the relaxation keeps the starting symmetry unless such an order lowers it. All this is at 0 K, for perfectly ordered crystals, without zero-point energy, spin–orbit coupling or a Hubbard U. VASP gives the energies, forces and stresses, and our own optimiser moves the atoms and the cell, with the stress corrected for the finite cutoff."}, "structure": {"cell": {"a": 10.368}, "sites": [["Ag", "4a", 0.3443, 0.3443, 0.3443], ["Ag", "12b", 0.0061, 0.2818, 0.0113], ["Ag", "12b", 0.076, 0.9018, 0.7343], ["As", "4a", 0.7504, 0.7504, 0.7504], ["S", "4a", 0.211, 0.211, 0.211], ["S", "4a", 0.4778, 0.4778, 0.4778], ["S", "4a", 0.8737, 0.8737, 0.8737], ["S", "12b", 0.1243, 0.1219, 0.863]], "relaxed_in": "vdW-DF-cx", "starting_structure": "a measured one from the Crystallography Open Database", "before_relaxation": {"space_group": "P2_13", "cell": {"a": 10.475}, "sites": [["Ag", "4a", 0.354, 0.354, 0.354], ["Ag", "12b", 0.009, 0.2733, 0.0185], ["Ag", "12b", 0.0746, 0.9034, 0.7349], ["As", "4a", 0.7527, 0.7527, 0.7527], ["S", "4a", 0.2202, 0.2202, 0.2202], ["S", "4a", 0.4868, 0.4868, 0.4868], ["S", "4a", 0.8736, 0.8736, 0.8736], ["S", "12b", 0.1234, 0.1279, 0.8575]]}}, "values": {"volume_Å3_per_atom": 19.9, "density_g_per_cm3": 6.09, "formation_energy_eV_per_atom": -0.066, "band_gap_eV": 0.44, "least_direct_gap_eV": 0.44, "magnetic_order": "none"}, "measured": ["Measured at an unlisted temperature: a = 10.475 Å (Pertlik, Journal of Solid State Chemistry, 1994; COD 9012202). The relaxed volume is 3.0% smaller. In the measured cell, the relaxed fractional coordinates put every atom within 0.18 Å of its measured place."], "notes_on_the_results": {"notes": ["Relaxed Ag₇AsS₆: space group P2_13, 56 atoms in the primitive cell, 19.90 Å³ per atom, 6.09 g/cm³", "Neighbours: Ag1 has 2 S at 2.39 and 2.40 Å (180° apart) and 3 Ag at 2.91 Å. Ag2 has 4 S (3 at 2.49 to 2.57 and 1 at 3.06 Å) and 4 Ag (1 at 2.93, 1 at 2.96 and 2 at 3.17 Å). Ag3 has 4 S at 2.51 to 2.73 Å and 3 Ag (1 at 2.91, 1 at 2.93 and 1 at 2.96 Å) [AgS₄, with angles of 88 to 136°]. As has 4 S (3 at 2.20 and 1 at 2.21 Å) [AsS₄ tetrahedron]. S1 has 7 Ag (1 at 2.39, 3 at 2.51 and 3 at 3.06 Å). S2 has 7 Ag (1 at 2.40, 3 at 2.52 and 3 at 2.73 Å). S3 and S4 have 1 As at 2.20 to 2.21 Å and 3 Ag at 2.49 to 2.69 Å.", "Formation energy: −0.066 eV per atom, from fcc Ag (space group Fm-3m), grey As (space group R-3m) and orthorhombic S₈ (space group Fddd).", "Magnetism: no moments survive from a start with parallel spins.", "Band gap (vdW-DF-cx): 0.44 eV, direct, at Γ. The valence bands are as high at a point near k = (0.44, 0.42, 0.43), to within 0.01 eV. Here k is in the reciprocal axes of the conventional cell."]}, "run_times": {"this_calculation": ["The learned potential PET-MAD, first guess at the structure, which DFT may not use (56 atoms): 13 s on 4 vCPUs (AMD EPYC).", "VASP, vdW-DF-cx single point, 3 runs (56 atoms): from 9.5 min (4 k-points, spin-polarised, light settings) to 17 min (16 k-points) on 32 vCPUs (Intel Xeon), summing to 39 min.", "The learned potential PET-OMat, finite-difference Hessian to precondition DFT's relaxation (56 atoms): 19 s on 4 vCPUs (Intel Xeon).", "VASP, vdW-DF-cx relaxation (56 atoms, 3×3×3 k-mesh, 6 steps): 35 min on 32 vCPUs (AMD EPYC).", "VASP, vdW-DF-cx single point with band energies (56 atoms, 3×3×3 k-mesh, bands at 107 k-points): 2.9 h on 32 vCPUs (Intel Xeon).", "Together these used 133 vCPU-hours."]}}